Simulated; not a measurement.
{"formula": "Ba13Bi11O36", "space_group": "P-1", "property": "surface energy and work function", "of": {"face": "(2 1 2)", "terminations": ["2 O, with 4 O at 0.17 Å beneath it as cut", "O, with Ba12O10 at 0.25 Å beneath it as cut"]}, "method": {"name": "r²SCAN on a slab", "program": "dft", "known_error": "In our r²SCAN tests, work functions were 0.2 eV too low on average and up to 0.7 (37 faces of 16 crystals), and five elements' mean surface energies within 21% of measurement; compounds' are untested."}, "notes": ["The surface stress is rough: in our test on one face of a metal, it went from 0.8 to 1.9 N/m with the mesh and the thickness.", "The slab's two sides differ, so its energy and stress are their means, and any pair of numbers is in the order of the terminations.", "The slab is bare and stoichiometric. A learned potential (PET-OMat) chose its cut and starting positions, from which r²SCAN relaxed it, with its middle held. A reconstruction may have been missed, and no other thickness was tried.", "The values leave out spin–orbit coupling."], "caution": "The crystal's structure or ground state is in some doubt; see the notes after the results.", "structure": {"cell": {"a": 10.69, "b": 10.795, "c": 10.73, "alpha": 59.56, "beta": 70.15, "gamma": 80.05}, "sites": [["Ba", "1a", 0, 0, 0], ["Ba", "2i", 0.1238, 0.6632, 0.2953], ["Ba", "2i", 0.1256, 0.337, 0.9496], ["Ba", "2i", 0.1228, 0.9909, 0.6239], ["Ba", "2i", 0.3727, 0.6668, 0.5449], ["Ba", "2i", 0.3785, 0.3375, 0.2068], ["Ba", "2i", 0.3777, 0.0047, 0.8738], ["Bi", "1f", 0.5, 0, 0.5], ["Bi", "2i", 0.0049, 0.3345, 0.3315], ["Bi", "2i", 0.2537, 0.0024, 0.2509], ["Bi", "2i", 0.2534, 0.3358, 0.576], ["Bi", "2i", 0.2502, 0.6615, 0.919], ["Bi", "2i", 0.4989, 0.6693, 0.1648], ["O", "2i", 0.1115, 0.4738, 0.646], ["O", "2i", 0.1443, 0.6831, 0.7704], ["O", "2i", 0.1259, 0.8246, 0.4285], ["O", "2i", 0.137, 0.4699, 0.0968], ["O", "2i", 0.1512, 0.3713, 0.4194], ["O", "2i", 0.1169, 0.1392, 0.3255], ["O", "2i", 0.1383, 0.1582, 0.7362], ["O", "2i", 0.1089, 0.7769, 0.0011], ["O", "2i", 0.1617, 0.0426, 0.0954], ["O", "2i", 0.3885, 0.5284, 0.8457], ["O", "2i", 0.363, 0.8515, 0.7399], ["O", "2i", 0.3704, 0.5205, 0.4021], ["O", "2i", 0.3538, 0.3099, 0.7306], ["O", "2i", 0.3893, 0.8597, 0.1847], ["O", "2i", 0.3542, 0.9693, 0.4053], ["O", "2i", 0.3571, 0.6361, 0.0673], ["O", "2i", 0.3982, 0.206, 0.5003], ["O", "2i", 0.3883, 0.175, 0.0792]], "relaxed_in": "r²SCAN", "starting_structure": "a calculated one from the Materials Project", "slab": {"atoms": 180, "thickness_A": 13.1, "surface_cell": {"a": 12.31, "b": 18.62, "gamma": 90.3}}}, "values": {"mean_surface_energy_J_per_m2": 0.77, "work_function_eV": [4.67, 2.62], "mean_tensile_surface_stress_averaged_over_directions_N_per_m": 0.6, "outer_atoms_move_out_from_slab_middle_A": [{"O": {"least": -0.7, "greatest": -0.23}}, {"O": 0.09}]}, "ground_state": {"method": "r²SCAN", "program": "dft", "energy_above_hull_meV_per_atom": 2, "magnetic_order": "none"}, "notes_on_the_results": {"notes": ["The cut breaks 16.1 Ba–O (2.49 to 3.35 Å) and 4.8 Bi–O (2.04 to 2.32 Å) bonds per nm², besides 4.4 Ba–O (3.37 to 3.62 Å) contacts, for the two new faces together.", "Another cut of this face gives 0.66 J/m², as the mean of its two sides.", "The remaining notes are on the crystal's structure and ground state.", "The ground state's Fermi level lies about 0.2 eV below a gap of about 0.7 eV, with 1 hole between them for every 60 atoms.", "By the formula's charges, its Bi has a partly filled s shell, so in the real crystal those ions may split into two valences and open a gap. In our tests BaBiO₃, SrBiO₃ and BiO₂ were metals with one Bi site, but had gaps in lower forms with two."]}, "run_times": {"this_property": ["The learned potential PET-OMat, first guess at the structure, which DFT may not use (60 atoms): 19 s on 4 vCPUs (AMD EPYC).", "The learned potential PET-OMat, screening and relaxations of candidate slabs, 8 runs: from 7 s (at most 112 atoms) to 13 min (at most 200 atoms, 17 faces) on 16 vCPUs, summing to 21 min.", "r²SCAN relaxation in a fixed cell, 5 runs (cell with vacuum): from 4.6 min (120 atoms, 16 k-points, 8 steps) to 26 min (180 atoms, 9 k-points, 9 steps) on 16 vCPUs, summing to 69 min.", "r²SCAN single point, 7 runs: from 2.3 min (60 atoms, 252 k-points) to 16 min (180 atoms, 15 k-points, cell with vacuum) on 16 vCPUs, summing to 65 min.", "r²SCAN single point (60 atoms, 240 k-points): 9 s on one H100 GPU.", "Together these used 41 vCPU-hours and 9 s of an H100.", "These runs were for 5 cuts of its faces together."]}}